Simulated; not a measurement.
{"formula": "BaCa3Te4", "space_group": "P6_3/mmc", "property": "dielectric response", "method": {"name": "r²SCAN perturbation theory for the field, and r²SCAN+rVV10 finite displacements for the vibrations, at 0 K", "program": "dft", "known_error": "In our tests against measurements, in r²SCAN, electronic permittivities of main-group and closed-shell compounds were typically 4% too high (65 crystals), and static ones under 20 were 4% off (85, mostly measured at room temperature)."}, "notes": ["The indices and the reflectance, at normal incidence, hold well below the gap and above the vibrations, and the polarisability is by Clausius and Mossotti's relation. A single permittivity is a mean over directions, and the single index and the reflectance follow from the mean electronic permittivity. The principal indices are listed lowest first, and the birefringence is their spread.", "Tensors have x along a and y in the plane of a and b, and a Born tensor is that of the atom at its site's listed position, with a row for each direction of the field. An element's sites are numbered in the structure's order.", "The listed frequencies are harmonic, at Γ and transverse, with each degenerate set given once. Stability away from Γ wasn't calculated.", "The values leave out spin–orbit coupling.", "The remaining notes are on the crystal's structure and ground state.", "The gap in r²SCAN+rVV10 is typically 20 to 30% too narrow, by our tests.", "With spin–orbit coupling a gap in r²SCAN+rVV10 is usually too narrow, so it needn't be nearer the real one than the gap without."], "structure": {"cell": {"a": 4.573, "c": 30.438}, "sites": [["Ba", "2c", "1/3", "2/3", 0.25], ["Ca", "2a", 0, 0, 0], ["Ca", "4f", "1/3", "2/3", 0.6185], ["Te", "4e", 0, 0, 0.1772], ["Te", "4f", "1/3", "2/3", 0.0593]], "relaxed_in": "r²SCAN+rVV10", "starting_structure": "a calculated one from the Alexandria database"}, "values": {"static_permittivity": 11.1, "electronic_permittivity": 5.86, "ionic_permittivity": 5.26, "refractive_index": 2.42, "principal_refractive_indices": [2.399, 2.399, 2.464], "birefringence": 0.065, "reflectance_below_the_gap": 0.173, "electronic_polarisability_Å3_per_formula_unit": 40.7, "static_permittivity_tensor": [[10.8, 0, 0], [0, 10.8, 0], [0, 0, 11.8]], "electronic_permittivity_tensor": [[5.76, 0, 0], [0, 5.76, 0], [0, 0, 6.07]], "born_charges_e": [{"site": "Ba", "mean": 2.41, "tensor": [[2.17, 0, 0], [0, 2.17, 0], [0, 0, 2.89]]}, {"site": "Ca1", "mean": 2.4, "tensor": [[2.41, 0, 0], [0, 2.41, 0], [0, 0, 2.39]]}, {"site": "Ca2", "mean": 2.37, "tensor": [[2.39, 0, 0], [0, 2.39, 0], [0, 0, 2.32]]}, {"site": "Te1", "mean": -2.38, "tensor": [[-2.28, 0, 0], [0, -2.28, 0], [0, 0, -2.57]]}, {"site": "Te2", "mean": -2.4, "tensor": [[-2.4, 0, 0], [0, -2.4, 0], [0, 0, -2.39]]}], "infrared_active_frequencies_cm-1": [53, 73, 99, 129, 146, 157, 181, 219], "permittivity_that_each_adds": [0.04, 0.08, 0.37, 1.28, 0.02, 2.93, 0.55, 0.0], "other_optical_frequencies_cm-1": [27, 28, 38, 45, 54, 75, 76, 82, 87, 101, 101, 108, 115, 146, 149, 153, 154, 156, 215, 217, 217, 219], "highest_polar_longitudinal_frequency_cm-1": 219}, "ground_state": {"method": "r²SCAN+rVV10", "program": "dft", "energy_above_hull_meV_per_atom": 31, "magnetic_order": "none"}, "notes_on_the_results": {"notes": ["Of the 5.26 that the ions add to the mean permittivity, 2.93 comes from the vibration at 157 cm⁻¹ (kinetic energy 77% Ca and 22% Te), 1.28 from that at 129 cm⁻¹ (44% Te, 44% Ba and 11% Ca) and 0.55 from that at 181 cm⁻¹ (72% Ca, 16% Te and 12% Ba). The lowest vibration that adds 0.1 or more is at 99 cm⁻¹ (51% Ba and 41% Te), and adds 0.37. The polar vibrations' mean frequency, weighted by what each adds and taken over inverse squares, is 140 cm⁻¹. That leaves out those under 73 cm⁻¹, which together add only 0.04.", "The lowest optical vibration's kinetic energy is 57% Te and 34% Ba, and the highest one's 95% Ca.", "The structure's symmetry forbids piezoelectricity."]}, "run_times": {"this_property": ["r²SCAN+rVV10 finite-difference Γ-point phonons with their ground state (16 atoms, 36 k-points): 71 s on 16 vCPUs (AMD EPYC).", "r²SCAN DFPT permittivity and Born charges with their ground state (16 atoms, 36 k-points, further k-points of its own for the field's response): 32 s on 16 vCPUs (AMD EPYC).", "Together these used 27 vCPU-minutes."]}}